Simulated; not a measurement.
{"formula": "Cr3B4", "space_group": "Immm", "property": "orbital make-up of the electronic states", "method": {"name": "r²SCAN, with Löwdin's projections of the states", "program": "our DFT code", "known_error": "In our tests on 61 crystals, our DFT code and VASP agreed within 0.05 eV on a centre and 1 point on a share nine times in ten, but another choice of orbitals often changes a share by 10 to 60% of itself, and typically moves a centre by 0.1 eV, or by 0.3 for an early metal's d and 0.7 for a metal's p."}, "notes": ["Our DFT code projects the states on free atoms' orbitals, made orthogonal by Löwdin's method, and our own script averages over energy, so counts and shares are approximate.", "A shell's centre is the mean energy of the middle 80% of its filled states, over all its element's atoms, and its marks are the means around their 10% and 90% points. Its count includes its share of the bonds, so a formally empty shell has one too.", "Energies are from the Fermi level, and states are counted down to −17 eV. A shell may have gaps between its marks, so its centre is a mean and needn't be a level. Weight in a distant band can pull a mark far out, and the centre too.", "Densities of states are of both spins, and are converged to about 5%, except beside narrow peaks and in dips. Those at the Fermi level are averaged over about 0.1 eV, so beside a steep edge they take in its tail.", "The rest of the states lies in shells that aren't named, such as most elements' outer s, or in no orbital, as between the atoms. Most metals' empty p shells aren't projected on, so their neighbours' counts and shares take in part of that weight.", "The remaining notes are on the crystal's structure and ground state.", "r²SCAN puts the magnetic metals Cr, Fe and Co too low in energy beside many of their compounds, so one that has been made can seem unstable, most of all where that element is among its competing phases.", "r²SCAN can give a metal moments that are too large, or that the real one lacks, and can choose the wrong order."], "caution": "The crystal's structure or ground state is in some doubt; see the notes after the results.", "structure": {"cell": {"a": 2.913, "b": 3.066, "c": 12.849}, "sites": [["Cr", "2a", 0, 0, 0], ["Cr", "4j", 0.5, 0, 0.1853], ["B", "4i", 0, 0, 0.4337], ["B", "4j", 0.5, 0, 0.3592]], "relaxed_in": "r²SCAN", "starting_structure": "a measured one from the Crystallography Open Database"}, "values": {"filled_shells": {"Cr 3d": {"electrons_per_atom": 5.1, "centre_eV": -2.71, "lower_mark_eV": -6.5, "upper_mark_eV": -0.5}, "B 2p": {"electrons_per_atom": 2.6, "centre_eV": -5.51, "lower_mark_eV": -10.2, "upper_mark_eV": -2.6}}, "states_at_the_fermi_level_per_eV_per_atom": 0.44, "mean_states_per_eV_per_atom_in_ranges_from_the_fermi_level": {"−1.5 to 0 eV": 0.49, "−0.3 to 0 eV": 0.52, "0 to 0.3 eV": 0.38, "0 to 1.5 eV": 0.52}, "shares_at_the_fermi_level_percent": {"Cr 3d": 85, "B 2p": 12, "the rest": 3}, "states_at_the_fermi_level_per_eV_per_atom_of_its_element": {"Cr 3d": 0.87, "B 2p": 0.092}}, "ground_state": {"method": "r²SCAN", "program": "our DFT code", "energy_above_hull_meV_per_atom": 11, "magnetic_order": "antiferromagnetic"}, "notes_on_the_results": {"notes": ["Within 1.5 eV of the Fermi level the density of states, per eV and atom and averaged over about 0.1 eV, is highest (0.74) at −0.80 eV. It stays above half of that from −1.03 to +0.18 eV. Within 1.5 eV of the Fermi level it is lowest (0.25) at −1.15 eV.", "The remaining notes are on the crystal's structure and ground state.", "In its magnetic order, a distortion strains the crystal by up to 0.5%, which is averaged out in the structure that is given."]}, "run_times": {"this_property": ["Our DFT code, r²SCAN single point with density of states (14 atoms, 864 k-points, 5,808-point k-mesh for the density of states, spin-polarised): 2.8 min on 16 vCPUs (Intel Xeon)."]}}